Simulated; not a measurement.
{"formula": "Sr2AuSn3", "space_group": "Fmmm", "property": "orbital make-up of the electronic states", "method": {"name": "r²SCAN, with Löwdin's projections of the states", "program": "our DFT code", "known_error": "In our tests on 61 crystals, our DFT code and VASP agreed within 0.05 eV on a centre and 1 point on a share nine times in ten, but another choice of orbitals often changes a share by 10 to 60% of itself, and typically moves a centre by 0.1 eV, or by 0.3 for an early metal's d and 0.7 for a metal's p."}, "notes": ["Our DFT code projects the states on free atoms' orbitals, made orthogonal by Löwdin's method, and our own script averages over energy, so counts and shares are approximate.", "A shell's centre is the mean energy of the middle 80% of its filled states, over all its element's atoms, and its marks are the means around their 10% and 90% points. Its count includes its share of the bonds, so a formally empty shell has one too.", "Energies are from the Fermi level, and states are counted down to −12 eV, or −17 for Sn 5s and Sn 5p. A shell may have gaps between its marks, so its centre is a mean and needn't be a level. Weight in a distant band can pull a mark far out, and the centre too.", "Densities of states are of both spins, and are converged to about 5%, except beside narrow peaks and in dips. Those at the Fermi level are averaged over about 0.1 eV, so beside a steep edge they take in its tail.", "The rest of the states lies in shells that aren't named, such as most elements' outer s, or in no orbital, as between the atoms. Most metals' empty p shells aren't projected on, so their neighbours' counts and shares take in part of that weight.", "The empty d shell of Sr is projected on for the shares, and not for the counts.", "The d shell of Sr is wide enough to take in part of the neighbours' states, so its weight at the Fermi level can be too high.", "These states are calculated without spin–orbit coupling, which would split Au 5d and Sn 5p."], "structure": {"cell": {"a": 9.539, "b": 9.454, "c": 16.36}, "sites": [["Sr", "8f", 0.25, 0.25, 0.25], ["Sr", "8g", 0.2483, 0, 0], ["Au", "8i", 0, 0, 0.3335], ["Sn", "8i", 0, 0, 0.1712], ["Sn", "16m", 0, 0.2429, 0.4146]], "relaxed_in": "r²SCAN", "starting_structure": "a calculated one from the Alexandria database"}, "values": {"filled_shells": {"Au 5d": {"electrons_per_atom": 9.7, "centre_eV": -4.97, "lower_mark_eV": -5.9, "upper_mark_eV": -4.1}, "Sn 5s": {"electrons_per_atom": 1.5, "centre_eV": -7.82, "lower_mark_eV": -9.8, "upper_mark_eV": -3.2}, "Sn 5p": {"electrons_per_atom": 3.4, "centre_eV": -2.62, "lower_mark_eV": -6.4, "upper_mark_eV": -0.6}}, "states_at_the_fermi_level_per_eV_per_atom": 0.24, "mean_states_per_eV_per_atom_in_ranges_from_the_fermi_level": {"−1.5 to 0 eV": 0.39, "−0.3 to 0 eV": 0.28, "0 to 0.3 eV": 0.24, "0 to 1.5 eV": 0.42}, "shares_at_the_fermi_level_percent": {"Sn 5p": 46, "Sr 4d": 39, "Sn 5s": 4, "Au 5d": 3, "the rest": 8}, "states_at_the_fermi_level_per_eV_per_atom_of_its_element": {"Sr 4d": 0.27, "Au 5d": 0.046, "Sn 5s": 0.017, "Sn 5p": 0.22}}, "ground_state": {"method": "r²SCAN", "program": "our DFT code", "energy_above_hull_meV_per_atom": 31, "magnetic_order": "none"}, "notes_on_the_results": {"notes": ["Within 1.5 eV of the Fermi level the density of states, per eV and atom and averaged over about 0.1 eV, is highest (0.59) at +1.20 eV. Within 1.5 eV of the Fermi level it is lowest (0.21) at +0.05 eV."]}, "run_times": {"this_property": ["Our DFT code, r²SCAN single point with density of states, 2 runs (12 atoms, 6×6×6 k-mesh, 11×11×11 k-mesh for the density of states): 59 to 68 s each on 16 vCPUs.", "Of these, the runs added for the analysis of the shells (methods run: r²SCAN) used 16 vCPU-minutes.", "Of these, the runs added for the analysis of the Fermi level (methods run: r²SCAN) used 18 vCPU-minutes.", "A calculation may also rest on runs that weren't added for it."]}}